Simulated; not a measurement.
{"formula": "Au4InAl", "space_group": "C2/m", "property": "electric field gradients and quadrupole couplings", "method": {"name": "r²SCAN", "program": "dft", "known_error": "These runs use's own PAW data, which differ from the ground state's."}, "notes": ["The gradients are for atoms at rest. Vzz is the tensor's principal value of largest size. A coupling is the size of eQVzz/h, for the isotope's tabulated quadrupole moment Q (Stone, IAEA, INDC(NDS)-0833, 2021). A site's number counts its element's sites in the structure's order.", "Spin–orbit coupling is left out, which can move the gradients at and beside Au and In. In our tests it moved some heavy elements' by next to nothing, and Bi's in Bi₂Se₃ by over half."], "caution": "Some of these results are doubtful; see the notes after them.", "structure": {"cell": {"a": 5.063, "b": 5.014, "c": 8.474, "beta": 91.65}, "sites": [["Au", "4i", 0.0264, 0, 0.3427], ["Au", "4i", 0.4862, 0, 0.8248], ["In", "2a", 0, 0, 0], ["Al", "2d", 0, 0.5, 0.5]], "relaxed_in": "r²SCAN", "starting_structure": "a calculated one from the Alexandria database"}, "values": {"sites": {"Au1": {"Vzz_1e21_V_per_m2": -19.8, "asymmetry": 0.09, "Vzz_axis": "along c (along its bonds to Au and In)", "isotope": "197Au", "quadrupole_coupling_size_MHz": 262, "highest_NQR_line_MHz": 131}, "Au2": {"Vzz_1e21_V_per_m2": -14.3, "asymmetry": 0.12, "Vzz_axis": "along c (along its bonds to Al and Au)", "isotope": "197Au", "quadrupole_coupling_size_MHz": 189, "highest_NQR_line_MHz": 94.6}, "In": {"Vzz_1e21_V_per_m2": -7.51, "asymmetry": 0.29, "isotope": "115In", "quadrupole_coupling_size_MHz": 140, "highest_NQR_line_MHz": 23.2}, "Al": {"Vzz_1e21_V_per_m2": -2.12, "asymmetry": 0.12, "isotope": "27Al", "quadrupole_coupling_size_MHz": 7.52, "highest_NQR_line_MHz": 2.25}}}, "ground_state": {"method": "r²SCAN", "program": "dft", "energy_above_hull_meV_per_atom": 48, "magnetic_order": "none"}, "notes_on_the_results": {"notes": ["By Löwdin's projections in the DFT code, Au1's d orbitals hold 9.66 electrons, and dxy + dx²−y² − (dxz + dyz)/2 − dz² is 0.00, with z along the axis of Vzz; Au2's d orbitals hold 9.69 electrons, and dxy + dx²−y² − (dxz + dyz)/2 − dz² is +0.02, with z along the axis of Vzz. These counts move charge from anions to cations, so they compare only between sites with like neighbours, and to about 0.03 electron. A positive imbalance makes Vzz more positive, but uneven p orbitals, which aren't counted, often outweigh it.", "The gradient at Au1 and Au2 is less sure than the known error says. Those of linear gold(I) were 11 to 38% too small, and those of square-planar gold(III) up to 1.9 mm/s off, most of all where the measured one is near zero.", "At In and Al, a coarser mesh of k-points may change the gradient by up to a quarter, or by 0.04 × 10²¹ V/m² where it is small."]}, "run_times": {"this_property": ["r²SCAN single point with electric field gradients (6 atoms, 3,584 k-points): 28 s on 16 vCPUs (Intel Xeon).", "r²SCAN single point with electric field gradients on a coarser k-mesh as a check (6 atoms, 1,690 k-points): 52 s on 4 vCPUs (Intel Xeon).", "r²SCAN single point (6 atoms, 784 k-points): 27 s on 4 vCPUs (AMD EPYC).", "Together these used 13 vCPU-minutes."]}}